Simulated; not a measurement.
{"material": "amorphous As₃₆Se₆₄", "family": "infrared chalcogenide glasses", "design": {"base": "Se", "second": "As", "second_percent": 36, "third": null, "third_percent": 0, "fourth": null, "fourth_percent": 0}, "nominal_atomic_percent": {"As": 36.0, "Se": 64.0}, "method": "One cell of this glass, which learned potentials quenched from the melt and DFT then relaxed. One cell's values scatter about the glass's. The melts were cooled under a load, which was chosen to bring six trial glasses near their measured densities. So fast a quench leaves more disorder than a real glass has, and the composition may really crystallise or unmix. VASP then calculated the cells in r²SCAN+rVV10 at one k-point, without spin. A cell counts as relaxed if no force is over 0.15 eV/Å. A learned potential proposes how the ions follow a strain or a field, and directions in which it slides are pinned. That can leave one cell's modulus a fifth too high. The moduli are Voigt's averages, an upper bound. Neighbours are counted within 0.4 Å of the sum of their covalent radii but not across four-membered rings, and their means are over the atoms. The mean bond length averages each kind of bond's median. The formation energy is from the elements' crystals and molecules, whose runs had their own cutoff and k-meshes, with no correction. The electrons' responses are plain r²SCAN's. The spectrum is of independent electrons on a finer mesh, with the empty bands raised by HSE06's shift. Tauc's line is fitted where α is 100,000 to 400,000 per cm. The index is at 1550 nm, from that spectrum alone. The index leaves out the defects' absorption, below the Tauc gap or under 0.25 eV in r²SCAN. A nearly gapless cell's index can be a fifth from the others'.", "check_against_measurements": {"summary": "Against measurements on chalcogenide films and glasses, this method's mean error, and its root-mean-square error in a change, were: density 3% low and 4% (32 cases, and 1 with no value); Young's modulus 14% low and 20% (32 cases); index 7% high and 11% (18 cases); dielectric constant κ 4% high and 24% (8 cases, and 2 with no value); Tauc gap 22% low and 29% (27 cases). Over amorphous materials of all sorts, they were 1% high and 2% for 50 bond lengths, and 1% high and 13% for 53 coordination numbers. Between like materials the Tauc gap did no better than predicting no change. There were too few cases to judge dielectric constant κ. No formation energy or thermal conductivity was compared.", "properties": {"density": {"bar": "met", "least_change_taken_as_resolved": "10%"}, "Young's modulus": {"bar": "missed, with an error in a change of 20%, against a bar of 13% and 44% for predicting no change", "least_change_taken_as_resolved": "22%"}, "refractive index": {"bar": "missed, with an error in a change of 11%, against a bar of 3.5% and 22% for predicting no change", "least_change_taken_as_resolved": "13%"}, "mean bond length": {"bar": "missed, with an error in a change of 2.7% among films, against a bar of 2% and 22% for predicting no change", "least_change_taken_as_resolved": "4%"}, "mean coordination number": {"bar": "missed, with an error in a change of 13% (15% among films), against a bar of 10% and 69% for predicting no change", "least_change_taken_as_resolved": "17%"}}, "failed": {"Tauc gap, between like materials": "an error in a change of 29%, against a bar of 9% and 24% for predicting no change"}}, "atoms_in_the_cell": {"As": 36, "Se": 64}, "density_g_per_cm3": 4.367, "youngs_modulus_gpa": 13.141, "mean_coordination": 2.36, "mean_bond_length_angstrom": 2.416, "formation_energy_ev_per_atom": -0.028, "static_dielectric_constant": 9.012, "refractive_index": 2.743, "tauc_gap_ev": 1.628, "bulk_modulus_gpa": 12.091, "shear_modulus_gpa": 4.982, "electronic_dielectric_constant": 7.312, "hse06_gap_between_levels_at_gamma_ev": 1.719, "failures": [], "structure_from_the_learned_potential": {"cubic_cell_side_angstrom": 14.289, "positions_angstrom": {"As": [[0.517, 10.372, 3.056], [11.796, 8.023, 7.696], [8.542, 9.775, 6.821], [5.232, 13.17, 12.592], [13.193, 3.713, 10.463], [11.581, 11.213, 2.05], [6.599, 1.433, 10.871], [3.487, 11.738, 3.497], [7.765, 10.32, 12.569], [4.118, 12.216, 7.304], [8.404, 13.843, 13.511], [2.971, 5.234, 1.179], [5.528, 7.33, 11.963], [9.65, 5.135, 1.963], [6.694, 5.822, 9.274], [6.555, 4.315, 2.317], [9.928, 8.392, 3.707], [11.767, 6.348, 11.764], [4.359, 2.164, 0.127], [0.777, 10.852, 10.431], [12.07, 14.127, 12.839], [0.998, 13.825, 3.182], [4.761, 9.077, 8.917], [3.239, 4.87, 3.643], [12.042, 12.488, 4.169], [7.066, 0.698, 2.739], [2.376, 14.006, 9.658], [10.104, 9.294, 10.422], [7.953, 13.44, 7.342], [9.588, 4.939, 7.118], [0.64, 1.354, 5.803], [3.396, 10.119, 13.89], [3.523, 8.374, 2.695], [2.683, 7.783, 9.518], [13.831, 5.071, 14.284], [9.702, 14.084, 10.29]], "Se": [[6.548, 5.448, 13.103], [3.654, 6.139, 11.011], [8.321, 4.547, 3.904], [12.593, 3.622, 1.512], [14.197, 9.927, 12.49], [1.857, 1.691, 3.768], [0.826, 6.23, 1.673], [11.917, 0.683, 10.579], [10.936, 9.939, 6.466], [11.336, 6.259, 6.114], [2.467, 2.24, 7.066], [6.354, 3.858, 7.875], [11.535, 2.305, 6.014], [11.489, 11.208, 11.043], [12.991, 0.073, 2.875], [7.997, 10.434, 10.162], [0.463, 6.108, 7.09], [3.951, 13.199, 1.602], [11.025, 3.234, 8.096], [1.32, 1.849, 9.086], [11.286, 3.975, 11.872], [14.02, 8.354, 6.799], [8.552, 1.807, 9.564], [4.997, 8.339, 14.112], [8.942, 7.409, 1.726], [12.249, 6.846, 14.063], [5.068, 2.536, 9.304], [9.139, 0.6, 3.964], [10.197, 13.159, 8.133], [5.902, 7.378, 7.624], [2.18, 3.008, 0.725], [13.919, 11.338, 5.081], [5.178, 10.073, 3.219], [9.126, 6.139, 9.143], [13.624, 1.507, 13.708], [2.738, 6.449, 7.498], [12.828, 9.186, 2.342], [4.976, 3.195, 3.732], [7.557, 13.089, 1.369], [1.821, 8.606, 12.916], [6.071, 13.387, 10.36], [7.498, 2.388, 1.087], [4.054, 11.221, 11.818], [9.389, 10.514, 2.744], [9.56, 11.731, 13.363], [8.156, 1.189, 5.999], [3.786, 9.87, 6.86], [0.774, 13.138, 11.222], [4.704, 6.766, 4.015], [1.69, 8.667, 4.272], [11.79, 5.222, 3.039], [4.468, 13.203, 5.122], [13.954, 6.002, 10.843], [1.716, 13.629, 0.907], [13.556, 3.296, 5.417], [12.982, 10.872, 9.205], [0.481, 2.362, 11.87], [1.778, 12.711, 7.721], [8.075, 11.813, 5.573], [5.058, 3.673, 12.596], [9.358, 8.482, 12.592], [7.945, 8.22, 5.092], [10.284, 0.979, 14.026], [3.593, 0.778, 12.549]]}}, "structure_relaxed_by_dft": {"cubic_cell_side_angstrom": 14.338, "positions_angstrom": {"As": [[0.602, 10.062, 3.118], [11.886, 8.028, 7.671], [8.73, 9.859, 6.727], [5.164, 13.387, 12.692], [13.287, 3.949, 10.452], [11.875, 10.876, 2.128], [6.69, 1.462, 10.871], [3.507, 11.697, 3.561], [7.717, 10.492, 12.529], [4.015, 12.255, 7.399], [8.396, 13.917, 13.645], [2.938, 5.302, 1.251], [5.522, 7.397, 12.003], [9.53, 4.992, 1.958], [6.811, 5.901, 9.314], [6.467, 4.203, 2.333], [9.842, 8.206, 3.547], [11.717, 6.541, 11.892], [4.272, 2.241, 0.106], [0.742, 10.944, 10.47], [12.088, 14.241, 12.841], [1.028, 13.901, 3.131], [4.754, 9.15, 9.101], [3.211, 4.86, 3.735], [12.241, 12.376, 4.164], [7.123, 0.589, 2.847], [2.252, 14.13, 9.64], [10.076, 9.368, 10.445], [8.064, 13.369, 7.267], [9.69, 4.951, 7.101], [0.605, 1.43, 5.703], [3.386, 10.193, 14.023], [3.712, 8.335, 2.828], [2.702, 7.782, 9.642], [13.813, 5.206, 14.318], [9.749, 14.093, 10.269]], "Se": [[6.642, 5.547, 13.154], [3.645, 6.148, 11.195], [8.23, 4.405, 3.931], [12.599, 3.698, 1.47], [14.262, 10.031, 12.559], [1.7, 1.826, 3.589], [0.8, 6.372, 1.633], [11.899, 0.809, 10.603], [11.123, 9.888, 6.281], [11.486, 6.22, 6.11], [2.448, 2.225, 7.019], [6.43, 3.949, 7.896], [11.551, 2.33, 6.016], [11.499, 11.28, 11.069], [13.025, 14.226, 2.734], [8.007, 10.592, 10.128], [0.554, 6.09, 7.237], [4.027, 13.182, 1.67], [11.057, 3.221, 8.124], [1.183, 1.92, 8.987], [11.4, 4.124, 11.904], [14.16, 8.352, 6.91], [8.548, 1.705, 9.407], [5.036, 8.422, 14.164], [8.665, 7.22, 1.69], [12.226, 7.003, 14.178], [5.133, 2.717, 9.389], [9.255, 0.578, 3.962], [10.293, 13.122, 8.133], [5.982, 7.549, 7.751], [2.092, 3.172, 0.561], [14.222, 11.403, 5.043], [5.277, 10.072, 3.494], [9.213, 6.255, 9.07], [13.672, 1.562, 13.694], [2.838, 6.51, 7.587], [12.885, 8.832, 2.89], [4.828, 3.066, 3.674], [7.612, 13.05, 1.446], [1.841, 8.72, 12.903], [6.052, 13.496, 10.457], [7.392, 2.246, 1.125], [3.945, 11.419, 12.0], [9.56, 10.385, 2.584], [9.56, 11.815, 13.394], [8.319, 1.141, 6.03], [3.72, 9.893, 7.032], [0.702, 13.236, 11.259], [4.859, 6.624, 4.07], [1.872, 8.508, 4.421], [11.67, 5.169, 3.043], [4.436, 13.185, 5.209], [13.853, 6.309, 10.82], [1.802, 13.507, 0.888], [13.569, 3.385, 5.477], [12.995, 10.936, 9.237], [0.442, 2.408, 11.816], [1.668, 12.763, 7.75], [8.425, 11.877, 5.403], [5.2, 3.747, 12.685], [9.254, 8.598, 12.598], [7.987, 8.232, 5.11], [10.306, 1.003, 14.08], [3.581, 0.967, 12.481]]}}, "run_times": ["melt and quench on a learned NEP in LAMMPS, and an anneal on PET-MAD-S 1.6, 6 runs (100 atoms): 827 to 885 s each on 4 vCPUs (AMD EPYC, Intel Xeon).", "r²SCAN+rVV10 relaxation in VASP, 6 runs (100 atoms): 486 to 1,568 s each on 16 vCPUs (AMD EPYC).", "r²SCAN response to a field in VASP, 4 runs (100 atoms): 965 to 2,061 s each on 16 vCPUs (AMD EPYC).", "r²SCAN+rVV10 force constants in VASP, 4 runs (100 atoms): 371 to 847 s each on 16 vCPUs (AMD EPYC, Intel Xeon).", "r²SCAN+rVV10 elastic constants in VASP, 6 runs (100 atoms): 605 to 753 s each on 16 vCPUs (AMD EPYC, Intel Xeon).", "HSE06 levels in VASP, 4 runs (100 atoms): 133 to 297 s each on 16 vCPUs (AMD EPYC).", "r²SCAN optical spectrum in VASP, 4 runs (100 atoms): 310 to 749 s each on 16 vCPUs (AMD EPYC, Intel Xeon)."]}